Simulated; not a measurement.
{"formula": "HfNb2Mo2", "space_group": "Cmcm", "property": "optical response and colour of a metal", "method": {"name": "r²SCAN", "program": "dft", "known_error": "In our tests on 21 metals, its reflectance near 633 nm missed the measured one by 4 percentage points in the median, but by 19 to 28 in copper, TiN and AuAl₂, and in an earlier test by 38 in VN."}, "notes": ["The spectrum is that of independent particles, without local fields or spin–orbit coupling. The free electrons' damping isn't calculated, but taken as 0.1 eV. The transitions between bands are smeared by 0.1 eV, and their lifetimes, which would smooth peaks and dips, are left out.", "A reflectance is a flat surface's at normal incidence, and the colour is that of its mirror reflection in daylight. They and ε are means over polarisations. The film is free-standing and has that mean ε, and the sunlight is AM1.5G. The sphere is far smaller than the wavelength, and a value for a range is a mean over photon energy.", "The lowest plasmon is taken as the first energy at which ε₁ rises through zero with an ε₂ under 2, or under 5 if that zero is sharp. The strongest peak of energy loss can lie far higher. Over 8 eV ε₁ often grazes zero, so the plasmon can be many eV wide, and another zero could have counted. Its energy hasn't been tested against measurement."], "values": {"unscreened_plasma_energy_of_free_electrons_eV": 5.97, "least_unscreened_plasma_energy_over_polarisations_eV": 4.96, "polarisation_of_plasmon_and_onset": "along a", "lowest_plasmon_eV": 10.69, "interband_onset_eV": null, "reflectance_percent": {"450 nm": 53, "550 nm": 57, "633 nm": 60, "650 nm": 60}, "permittivity_at_633_nm": {"ε1": -3.0, "ε2": 25}, "interband_ε2": {"0.5 eV": 106, "0.75 eV": 52, "1 eV": 37, "1.25 eV": 27, "1.5 eV": 21, "2 eV": 24, "3 eV": 19, "5 eV": 16}, "plasmonic_quality_−ε1/ε2_at_633_nm": 0.12, "colour_CIELAB": {"L*": 80, "a*": 1, "b*": 4, "C*": 4}, "sunlight_absorbed_by_an_opaque_piece_percent": 34, "daylight_through_a_10_nm_film_percent": 19, "width_of_hyperbolic_range_eV": 0.0, "absorption_of_a_small_sphere_in_water_um2_per_um3": {"400 to 700 nm": 12, "700 to 1350 nm": 4.4}, "mean_interband_ε2_from_800_to_2500_nm": 42}, "structure": {"cell": {"a": 3.278, "b": 22.863, "c": 4.697}, "sites": [["Hf", "4c", 0, 0.1471, 0.25], ["Nb", "4c", 0, 0.7577, 0.25], ["Nb", "4c", 0, 0.9509, 0.25], ["Mo", "4c", 0, 0.3513, 0.25], ["Mo", "4c", 0, 0.5459, 0.25]], "relaxed_in": "r²SCAN", "starting_structure": "a calculated one from the Alexandria database"}, "ground_state": {"method": "r²SCAN", "program": "dft", "energy_above_hull_meV_per_atom": 65, "magnetic_order": "none"}, "notes_on_the_results": {"notes": ["The free electrons' plasma energy is 5.97 eV (6.8 along a, 5.0 along b and 6.0 along c). The plasmon is given for light polarised along a, where the crystal conducts best. That polarisation's ε₁ first rises through zero at 2.61 eV, but with an ε₂ of 19 that is too damped to count as a plasmon. The lowest zero that is sharp, or has little loss, is the plasmon at 10.69 eV.", "For light polarised along a, the ε₂ of the transitions between bands is already over 1 at 0.3 eV, the lowest energy that is looked at, so no onset is given. A clear window, in which it stays under 1 just above the plasmon, is looked for only where the plasmon lies under 5 eV.", "At 633 nm, by axis, ε is −3.6 + 23i along a, 0.41 + 31i along b and −5.8 + 21i along c.", "The absorption of a small sphere of it in water has no strong, clear peak between 0.5 and 5 eV, but rises to 31 μm² per μm³ by 5 eV. The sphere's plasmon needs ε₁ near −3.5 and a small ε₂.", "From 2.61 eV to 3.05 eV, ε₁ is negative for one polarisation and positive for another, and that is the widest of several such stretches. But to count as hyperbolic it has to be larger in size than ε₂ in both, and no such range is 0.05 eV wide. Within that stretch it comes nearest at 2.84 eV, where ε is 0.75 + 19i along a, −1.4 + 22i along b and 1.2 + 17i along c."]}, "run_times": {"this_property": ["r²SCAN single point with independent-particle optics (10 atoms, 405 k-points, 186 bands, k·p interpolation between the k-points): 3.1 min on 4 vCPUs (AMD EPYC)."]}}